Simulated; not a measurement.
{"formula": "KPu2Cl6", "space_group": "P-31m", "property": "magnetic ordering temperature, exchange couplings and magnons", "method": {"name": "r²SCAN+U (U = 1 eV on Pu) fit to collinear orders' energies, with a classical Monte Carlo", "program": "The DFT code and UppASD 6.0.2", "known_error": "Our tests had too few crystals with such spins to give its error."}, "notes": ["These values belong to the calculated collinear order, which may well not be the real one, and another order would have others.", "The couplings are from the energies of collinear orders, with the relaxed crystal held. 12 runs were made, in cells of up to 18 atoms. The k-meshes have 32 to 80 points. The order's distortion, which is averaged out of the structure, is left out of these runs too. It lowers the calculated order, so the model can understate that order's stability and its ordering temperature.", "The Curie–Weiss temperature is much rougher than an ordering temperature, and can have the wrong sign where couplings compete.", "With the same couplings, quantum spins S would have mean-field and Curie–Weiss temperatures (S + 1)/S times as large as these classical ones.", "With a U the couplings and magnons may still be too strong. Classical spins order too low, which can hide that in the temperature.", "The remaining notes are on the crystal's structure and ground state.", "In our tests, r²SCAN+U put plutonium's dihalides, Pu₂Cl₅ and Pu₂Br₅ 40 to 110 meV per atom below mixtures of the metal and the trihalide. That is doubtful, since a study of the phase diagram of Pu and PuCl₃ found no lower chloride (Los Alamos report LADC-5728).", "An order of f orbitals can distort a crystal far more here than it really does.", "The ground state's two gaps alone don't show whether spin–orbit coupling has inverted the bands.", "r²SCAN+U can choose the wrong magnetic order, or give one to a crystal that really has none."], "caution": "Some of these results are doubtful; see the notes after them.", "structure": {"cell": {"a": 7.356, "c": 6.511}, "sites": [["K", "1a", 0, 0, 0], ["Pu", "2d", "1/3", "2/3", 0.5], ["Cl", "6k", 0.3618, 0, 0.2656]], "relaxed_in": "r²SCAN+U (U = 1 eV on Pu)", "starting_structure": "a calculated one from the Alexandria database"}, "values": {"curie_temperature_K": null}, "ground_state": {"method": "r²SCAN+U", "program": "dft", "energy_above_hull_meV_per_atom": 24, "magnetic_order": "ferromagnetic", "kind_of_order_is_decided_in_this_method": false}, "notes_on_the_results": {"notes": ["Because of the f moments of Pu, none of the figures below is given as a value.", "They are fitted to E = −Σ J e·e over pairs of unit vectors, so a positive J favours parallel spins. There are 5 couplings, out to 8.5 Å, which take in those of longer bonds. Of the couplings, 2 are too small to tell from none, and taken as none. The fit misses the energies by 0.40 meV per spin, where those energies span 52 meV per spin. The spins are Pu 5.5 μB, by the orders' net moments. Spin–orbit coupling is left out, and the functional describes the f moments of Pu badly, so what follows may be far from the truth.", "The chief couplings in meV, each with the first atom's number of such neighbours: Pu–Pu +13.9 (3 at 4.25 Å), −4.9 (6 at 7.36 Å), +3.2 (3 at 8.49 Å).", "All of one atom's couplings add up to: Pu +21.9 meV.", "Cooled in UppASD, the model ends in a spiral or canted state, 0.53 meV per spin below this order. That gain is 4.6% of the cooled state's energy. In that state the Pu–Pu pairs at 4.25 Å that are parallel in this order have a mean cosine of +0.73, and the Pu–Pu pairs at 7.36 Å that are parallel in this order have a mean cosine of +0.29. The gain is under twice what the fit misses its own energies by, so it doesn't show which state is really lower.", "In a classical Monte Carlo (UppASD) the cooled state orders at 4.8 K, against 88 K in mean field. That state isn't the collinear order that was calculated. In one direction its order has next to no stiffness, since its layers or chains are hardly coupled or since couplings cancel, and a lone layer or chain of such spins never quite orders. So the Monte Carlo's figure is only an estimate: the temperature at which the order spreads across the finite sample that was simulated, or across one of its layers. Whether and where the real crystal orders would depend on its anisotropy and on quantum fluctuations, which are left out. The Curie–Weiss temperature is +85 K for these classical spins.", "The remaining notes are on the crystal's structure and ground state.", "The lowest calculated mixture of competing phases rests on the fitted energy of Pu, with which that metal's compounds can be off by 1 eV for each of its atoms. Alloys and other metal-rich compounds of Pu are left out in r²SCAN+U, and one of them might lower the mixture.", "The ground state's moments on plutonium are the spins alone, without the orbital moments that spin–orbit coupling brings. The real moments on plutonium, and their order, may be quite different, or they may vanish.", "The magnetic order is undecided, since the lowest states are too close to rank with confidence.", "An order of the f orbitals strains the crystal by up to 1.4% and shifts atoms by up to 0.09 Å, which is averaged out in the structure that is given."]}, "run_times": {"this_property": ["r²SCAN+U single point, 5 runs (spin-polarised): from 3.5 min (9 atoms, 80 k-points) to 11 min (18 atoms, 48 k-points) on 4 vCPUs (Intel Xeon), summing to 40 min.", "r²SCAN+U single point, 7 runs (18 atoms, spin-polarised): from 1.7 min to 18 min (both of those: 32 k-points) on 16 vCPUs, summing to 49 min.", "UppASD, classical Heisenberg Monte Carlo temperature scan with the model's ground state (2 spins and 12 couplings per cell, supercells of some thousands of spins): 52 s on 16 vCPUs (AMD EPYC).", "Together these used 16 vCPU-hours."]}}